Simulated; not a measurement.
{"formula": "CuGaOS", "space_group": "P2_1/c", "property": "elastic stiffness", "method": {"name": "r²SCAN, from the stresses under small strains with the atoms relaxed, at 0 K", "program": "dft", "known_error": "In our tests of r²SCAN on semiconductors and insulators without moments, the bulk modulus was typically 6% from the measured one (167 crystals), and the shear modulus 4%, mostly too high (57)."}, "notes": ["The remaining notes are on the crystal's structure and ground state.", "r²SCAN puts Cu's and Ag's filled d levels too high, so such a compound's gap is typically 0.6 to 1.1 eV too narrow, and can close."], "caution": "Some of these results are doubtful; see the notes after them.", "values": {"bulk_modulus_GPa": null, "shear_modulus_GPa": null, "young_modulus_GPa": null, "poisson_ratio": null, "elastically_stable": null, "elastic_constants_GPa": null, "density_g_per_cm3": 4.49}, "structure": {"cell": {"a": 8.685, "b": 5.255, "c": 5.884, "beta": 86.36}, "sites": [["Cu", "4e", 0.0231, 0.2452, 0.4938], ["Ga", "4e", 0.3911, 0.0846, 0.6725], ["O", "4e", 0.468, 0.1907, 0.3785], ["S", "4e", 0.1461, 0.5139, 0.2384]], "relaxed_in": "r²SCAN", "starting_structure": "a calculated one from the Open Quantum Materials Database"}, "ground_state": {"method": "r²SCAN", "program": "dft", "energy_above_hull_meV_per_atom": 90, "magnetic_order": "none"}, "notes_on_the_results": {"notes": ["A strain of about 1% moves atoms by up to 0.19 Å, too far for the stresses to be taken as linear in it, so there are no reliable elastic constants. The crystal is very soft along that motion, or unstable. Atoms of the site Cu move furthest, one of them roughly along [10−2], under the strain ε₁ = +0.1%, ε₃ = −0.1%, ε₄ = +0.1%, ε₅ = +1.5%, ε₆ = −1.5% (x along a and y in the plane of a and b).", "A linear fit to the stresses all the same gives, in GPa, C₁₁ = 154, C₁₂ = 64.7, C₁₃ = 64.4, C₂₂ = 71.6, C₂₃ = 61.8, C₃₃ = 111, C₄₄ = 40.0, C₅₅ = 19.8, C₆₆ = 19.6, C₁₅ = −13.5, C₂₅ = −3.5, C₃₅ = −16.1, C₄₆ = −1.9 (atoms relaxed under strains of about 1%, x along a and y in the plane of a and b). Hill's mean of those gives a bulk modulus of 73.6 GPa and a shear modulus of 22.2 GPa. These numbers may be far off, and don't count as results."]}, "run_times": {"this_property": ["r²SCAN relaxation in a fixed cell for the elastic constants, 8 runs (16 atoms, 1,144 k-points): from 3.5 min (5 steps) to 24 min (17 steps) on 16 vCPUs (AMD EPYC), summing to 97 min."]}}